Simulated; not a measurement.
{"stack_from_the_bottom_up": "Al(111) | NiAl(110)", "subject": "The electrical resistance and the adhesion of a clean, sharp join of two conductors, as at the floor of a via in a chip's wiring.", "series": ["Sharp joins with Al(111) (what changes is the other conductor, and with it the match of the lattices)", "Sharp joins with NiAl(110) (what changes is the other conductor, and with it the match of the lattices)"], "method": {"structure": "Plane-wave PAW r²SCAN in our DFT code, at 0 K, with a smooth cutoff centred on 480 eV and no spin–orbit coupling. The slab has 109 atoms and 69 Å², with vacuum beyond it and a dipole correction. Its crystals share one plane lattice, at which each bulk was relaxed along the normal. Each lead's outer planes keep that bulk's spacing, and the upper ones move as one block. The rest was relaxed with 10 k-points in the plane and 0.2 eV of Gaussian smearing, without spin.", "search": "The learned potentials PET-MAD-XS and PET-MAD proposed forms, in 450 relaxations and short anneals. Those varied each crystal's translation and twin, and the number of each lead's atoms at its face (by whole formula units), which come from or go to its bulk. 2 of 2 independent searches ended within 0.01 J/m² of PET-MAD's lowest. r²SCAN relaxed 6 forms, and the lowest that kept both leads' crystals whole is given. The faces, their terminations and orientation, and the repeat were chosen, and not searched. The interfaces were kept sharp, so mixing and reaction weren't tried.", "resistance": "Landauer transmission at zero bias between two semi-infinite perfect crystals, from plane-wave PAW DFT in our DFT code, in r²SCAN, PBEsol and LAK (the meta-GGA of Lebeda, Aschebrock and Kümmel), all on one structure. The junction's potential comes from a slab of 219 atoms, with about 15 Å or more of each crystal, k-points that span 38 Å or more, a Gaussian smearing of 0.1 eV and no search for lower electronic states. Each crystal's potential comes from a bulk run of its own. The plane waves fade out smoothly around 480 eV in r²SCAN, 360 eV in PBEsol and 570 eV in LAK. The conductance per area, G, is averaged over the electrons' energies at 300 K, with the atoms at rest, and is summed over 82 inequivalent k-points in r²SCAN, on a fixed mesh of 20×8. With G₁ and G₂ the perfect crystals' ballistic conductances, the specific resistance is 1/G − (1/G₁ + 1/G₂)/2, a formula that takes the arriving electrons' directions to be randomised. 1 fΩ m² is 10⁻¹⁵ Ω m².", "adhesion": "The work of adhesion parts two materials. A bare lead is left with a perfect, pure face, for which any atoms come from or go to its bulk. Each half keeps the stack's plane lattice, and was shaken and relaxed by r²SCAN, with no search for reconstructions. The energies are single points with 26 k-points and 0.15 eV of smearing, extrapolated to none, each with a search for lower electronic states, which tries other magnetic orders in r²SCAN only. PBEsol and RPBE use r²SCAN's structures, scaled evenly to their own mean volume of the two leads."}, "checks_and_errors": {"resistance": "This method missed its lab check. On sharp joins of 27 pairs of elemental metals, the main method differed from the resistances measured in cold, mostly sputtered multilayers by a factor of 1.8 on average, with 16 too high, and several off by over threefold. A magnet counted by a quarter of the sum of its two spins' resistances. Without the 4 pairs that mix most in those samples the mean factor was 1.6. Where two pairs' measurements differ by over 75%, it ordered them rightly 83% of the time. Through a layer of h-BN it was many orders of magnitude under the one measurement, whose transferred sheet may not have been in clean contact. We found no usable measurement for a conducting liner, a residue or a compound's join. As a second code, SIESTA with TBtrans repeated 88 of our smaller junctions in PBEsol, on the same structures and by the same formula. Of those, 53 had a liner or residue, and 81 were drawn at random. It gave no result on 2 more. It hadn't finished 2 more. Our DFT code's whole resistance differed from SIESTA's by a median 1.9%, and by at most 17%.", "adhesion": "Works of adhesion missed our lab check, on 12 similar pairs, nearly all with Cu. Clean cells at 0 K differed from the measurements, most of which were made hot, by 99% of their size on average (10 too high).", "our_tests_of_these_stacks": "In 12 stacks, longer leads with refined k-points moved the resistance by under 4%, but by 9% through graphene. In eight, denser k-points moved the work by under 1%. Relaxing 4 Å more of each lead moved the work by up to 3%, and the resistance by up to 4% in six joins and by 5, 9 and 21% through three crystalline films. In 12 joins drawn at random, a search of twice the effort from another seed found a form over 0.01 J/m² lower once, by 0.02 J/m². Another orientation can change both values far more. ", "limits": "A real join is often rough, mixed or contaminated. A small repeat has no widely spaced misfit dislocations, and fixes the crystals' orientation and strain."}, "layers_in_r²SCAN": {"lower Al": {"crystal": "fcc", "surface_cells": 10, "principal_strains_in_the_plane_percent": [0.7, -0.3], "strain_along_the_normal_percent": -0.1}, "upper NiAl": {"crystal": "CsCl type", "surface_cells": 6, "principal_strains_in_the_plane_percent": [0.3, -0.7], "strain_along_the_normal_percent": 0.1, "least_angle_between_its_closest_rows_and_those_of_the_crystal_below_deg": 19}, "atoms_added_to_the_lower_and_the_upper_lead's_perfect_face": [-1, 0]}, "resistance": {"by_method": {"r²SCAN": {"specific_resistance_fOhm_m2": 0.606, "conductance_per_fOhm_m2": 0.6915, "perfect_crystal's_ballistic_conductance_per_fOhm_m2": {"lower Al": 1.4, "upper NiAl": 1.04}, "percent_of_channels_reflected": {"lower Al": 50.4, "upper NiAl": 33.4}, "percent_that_must_reflect_for_want_of_a_channel_at_the_same_wavevector_of_this_cell": {"lower Al": 27.0, "upper NiAl": 1.0}, "change_in_the_resistance_on_every_other_k_point_percent": -3.6}, "PBEsol": {"specific_resistance_fOhm_m2": 0.546, "conductance_per_fOhm_m2": 0.7323, "perfect_crystal's_ballistic_conductance_per_fOhm_m2": {"lower Al": 1.47, "upper NiAl": 1.04}, "percent_of_channels_reflected": {"lower Al": 50.1, "upper NiAl": 29.9}, "percent_that_must_reflect_for_want_of_a_channel_at_the_same_wavevector_of_this_cell": {"lower Al": 30.0, "upper NiAl": 1.0}, "change_in_the_resistance_on_every_other_k_point_percent": -3.6}, "LAK": {"specific_resistance_fOhm_m2": 0.636, "conductance_per_fOhm_m2": 0.673, "perfect_crystal's_ballistic_conductance_per_fOhm_m2": {"lower Al": 1.37, "upper NiAl": 1.03}, "percent_of_channels_reflected": {"lower Al": 50.8, "upper NiAl": 34.8}, "percent_that_must_reflect_for_want_of_a_channel_at_the_same_wavevector_of_this_cell": {"lower Al": 26.0, "upper NiAl": 1.0}, "change_in_the_resistance_on_every_other_k_point_percent": -3.0}}, "range_across_methods_as_percent_of_their_mean": 15.1, "what_it_adds_to_a_via_of_10_by_10_nm_in_r²SCAN_ohm": 6.06, "specific_resistance_if_the_join_scattered_every_electron_at_random_from_r²SCAN's_leads_fOhm_m2": 0.84}, "adhesion": {"lower Al | upper NiAl": {"work_of_adhesion_J_m2": {"r²SCAN": 2.24, "PBEsol": 2.34, "RPBE": 1.81}, "work_functions_of_the_parted_faces_in_r²SCAN_eV": {"lower half": 4.13, "upper half": 4.84}}}, "other_low_forms": [{"r²SCAN_energy_over_the_given_form_J_m2": 0.027, "atoms_added_to_the_lower_and_the_upper_lead's_perfect_face": [0, 0], "r²SCAN_specific_resistance_fOhm_m2": 0.618}], "with_copper_for_comparison": {"Cu(111) | Al(111)": {"specific_resistance_fOhm_m2": {"r²SCAN": 0.381, "PBEsol": 0.328, "LAK": 0.408}, "work_of_adhesion_J_m2": {"r²SCAN": 2.55, "PBEsol": 2.68, "RPBE": 1.96}}, "Cu(111) | NiAl(110)": {"specific_resistance_fOhm_m2": {"r²SCAN": 0.364, "PBEsol": 0.358, "LAK": 0.374}, "work_of_adhesion_J_m2": {"r²SCAN": 2.78, "PBEsol": 2.93, "RPBE": 2.12}}}, "bonds_and_charges_in_r²SCAN": {"lower Al | upper NiAl": {"spacing_of_the_two_first_layers_A": 2.19, "their_ranges_of_heights_A": [0.22, 0.51], "pairs_of_the_two_materials": {"Al-Al": {"shortest_A": 2.63, "within_2.9_A": {"per_nm2": 11.5, "mean_A": 2.7}}, "Al-Ni": {"shortest_A": 2.36, "within_3.01_A": {"per_nm2": 18.7, "mean_A": 2.52}}}, "atoms_at_the_interface": {"lower Al": {"Al": {"atoms": 9, "mean_bader_charge_e": 0.41}}, "upper NiAl": {"Ni": {"atoms": 6, "mean_bader_charge_e": -2.25}, "Al": {"atoms": 6, "mean_bader_charge_e": 1.69}}}}, "the leads' deeper relaxed planes": {"lower Al": {"Al": {"atoms": 20, "mean_bader_charge_e": 0.02}}, "upper NiAl": {"Ni": {"atoms": 12, "mean_bader_charge_e": -1.99}, "Al": {"atoms": 12, "mean_bader_charge_e": 1.93}}}, "net_bader_charge_e_per_nm2": {"lower Al": 5.8, "upper NiAl": -5.8}}, "structure": {"about": "The relaxed slab. Its first 20 atoms and its next 24 are perfect crystal, which the lower and the upper lead continue.", "cell_A": [[4.9263, 0.0, 0.0], [0.0, 14.0764, 0.0], [0.0, 0.0, 34.0]], "atoms_A": [["Al", 3.303, 5.631, 8.803], ["Al", 0.84, 7.038, 8.803], ["Al", 3.303, 8.446, 8.803], ["Al", 0.84, 9.853, 8.803], ["Al", 3.303, 11.261, 8.803], ["Al", 0.84, 12.669, 8.803], ["Al", 3.303, 0.0, 8.803], ["Al", 0.84, 1.408, 8.803], ["Al", 3.303, 2.815, 8.803], ["Al", 0.84, 4.223, 8.803], ["Al", 4.129, 7.038, 6.5], ["Al", 1.666, 8.446, 6.5], ["Al", 4.129, 9.853, 6.5], ["Al", 1.666, 11.261, 6.5], ["Al", 4.129, 12.669, 6.5], ["Al", 1.666, 0.0, 6.5], ["Al", 4.129, 1.408, 6.5], ["Al", 1.666, 2.815, 6.5], ["Al", 4.129, 4.223, 6.5], ["Al", 1.666, 5.631, 6.5], ["Ni", 0.037, 2.999, 23.997], ["Ni", 3.321, 0.653, 23.997], ["Ni", 1.679, 12.383, 23.997], ["Ni", 0.037, 10.037, 23.997], ["Ni", 3.321, 7.691, 23.997], ["Ni", 1.679, 5.345, 23.997], ["Al", 0.858, 0.653, 23.997], ["Al", 4.142, 12.383, 23.997], ["Al", 2.5, 10.037, 23.997], ["Al", 0.858, 7.691, 23.997], ["Al", 4.142, 5.345, 23.997], ["Al", 2.5, 2.999, 23.997], ["Ni", 1.679, 1.826, 26.024], ["Ni", 0.037, 13.556, 26.024], ["Ni", 3.321, 11.21, 26.024], ["Ni", 1.679, 8.864, 26.024], ["Ni", 0.037, 6.518, 26.024], ["Ni", 3.321, 4.172, 26.024], ["Al", 2.5, 13.556, 26.024], ["Al", 0.858, 11.21, 26.024], ["Al", 4.142, 8.864, 26.024], ["Al", 2.5, 6.518, 26.024], ["Al", 0.858, 4.172, 26.024], ["Al", 4.142, 1.826, 26.024], ["Al", 0.808, 1.312, 15.753], ["Al", 3.003, 2.895, 15.801], ["Al", 3.629, 5.527, 15.823], ["Al", 0.914, 7.088, 15.794], ["Al", 3.249, 8.37, 15.604], ["Al", 0.788, 9.829, 15.6], ["Al", 3.311, 11.26, 15.768], ["Al", 0.891, 12.653, 15.613], ["Al", 3.391, 0.031, 15.635], ["Al", 1.605, 2.831, 13.451], ["Al", 4.113, 4.204, 13.483], ["Al", 1.653, 5.589, 13.525], ["Al", 4.127, 6.983, 13.432], ["Al", 1.63, 8.403, 13.362], ["Al", 4.094, 9.842, 13.386], ["Al", 1.68, 11.239, 13.385], ["Al", 4.122, 12.641, 13.393], ["Al", 1.652, 0.013, 13.394], ["Al", 4.103, 1.454, 13.449], ["Al", 2.482, 4.216, 11.139], ["Al", 0.026, 5.61, 11.13], ["Al", 2.477, 6.997, 11.121], ["Al", -0.004, 8.423, 11.1], ["Al", 2.476, 9.842, 11.092], ["Al", 0.014, 11.252, 11.091], ["Al", 2.485, 12.673, 11.087], ["Al", 0.009, 0.008, 11.117], ["Al", 2.473, 1.423, 11.117], ["Al", 0.005, 2.818, 11.092], ["Ni", 4.893, 6.424, 17.899], ["Ni", 3.319, 4.177, 17.851], ["Ni", 1.766, 1.895, 17.863], ["Ni", 4.856, 13.557, 17.663], ["Ni", 3.321, 11.2, 18.13], ["Ni", 1.827, 8.921, 17.615], ["Al", 0.863, 4.171, 17.857], ["Al", 4.204, 1.83, 17.971], ["Al", 2.407, 13.506, 17.993], ["Al", 0.852, 11.218, 17.977], ["Al", 4.266, 8.893, 17.984], ["Al", 2.446, 6.54, 17.981], ["Ni", 1.659, 5.333, 19.938], ["Ni", 0.058, 3.014, 19.94], ["Ni", 3.313, 0.677, 19.929], ["Ni", 1.712, 12.349, 20.011], ["Ni", 0.003, 10.066, 20.01], ["Ni", 3.35, 7.672, 19.934], ["Al", 2.511, 3.013, 19.944], ["Al", 0.859, 0.653, 19.908], ["Al", 4.178, 12.436, 19.959], ["Al", 2.465, 9.981, 19.959], ["Al", 0.869, 7.692, 19.917], ["Al", 4.131, 5.327, 19.955], ["Ni", 3.32, 4.172, 21.985], ["Ni", 1.687, 1.827, 21.977], ["Ni", 0.063, 13.566, 21.968], ["Ni", 3.321, 11.21, 21.993], ["Ni", 1.659, 8.856, 21.969], ["Ni", 0.034, 6.515, 21.983], ["Al", 4.151, 1.83, 21.964], ["Al", 2.519, 13.57, 21.979], ["Al", 0.858, 11.21, 22.001], ["Al", 4.129, 8.852, 21.983], ["Al", 2.496, 6.514, 21.965], ["Al", 0.859, 4.171, 21.974]]}, "run_times": ["r²SCAN relaxation of a bulk crystal, in our DFT code, 2 runs (1 to 2 atoms): 3 to 6 s each on 8 vCPUs (AMD EPYC).", "r²SCAN relaxation of the bulk crystals on their common plane lattice, in our DFT code (2 atoms): 46 s on 16 vCPUs (Intel Xeon 6975P-C).", "search for the stack's forms with the learned potentials PET-MAD-XS and PET-MAD, 2 runs (109 atoms): 507 to 658 s each on 16 vCPUs (Intel Xeon).", "r²SCAN relaxation of the stack, in our DFT code, 6 runs (107 to 110 atoms): 148 to 281 s each on 16 vCPUs (Intel Xeon, Intel Xeon 6975P-C).", "r²SCAN single point of a strained bulk crystal, in our DFT code (1 atoms): 40 s on 16 vCPUs (Intel Xeon).", "r²SCAN single point, in our DFT code, 2 runs (109 to 110 atoms): 46 to 60 s each on one H100.", "r²SCAN relaxation of one of the parted halves, in our DFT code, 2 runs (50 to 60 atoms): 22 to 108 s each on 16 vCPUs (AMD EPYC 9755, Intel Xeon 6975P-C).", "r²SCAN single point, in our DFT code, 2 runs (50 to 60 atoms): 92 to 1,367 s each on 16 vCPUs (AMD EPYC, Intel Xeon).", "PBEsol relaxation of a bulk crystal, in our DFT code, 2 runs (1 to 2 atoms): 6 to 8 s each on 8 vCPUs (AMD EPYC).", "PBEsol single point, in our DFT code, 2 runs (50 to 60 atoms): 76 to 196 s each on 16 vCPUs (AMD EPYC, Intel Xeon).", "RPBE relaxation of a bulk crystal, in our DFT code, 2 runs (1 to 2 atoms): 6 to 11 s each on 8 vCPUs (AMD EPYC).", "RPBE single point, in our DFT code, 2 runs (50 to 60 atoms): 109 to 253 s each on 16 vCPUs (Intel Xeon).", "PBEsol single point, in our DFT code (109 atoms): 134 s on 32 vCPUs (AMD EPYC).", "RPBE single point, in our DFT code (109 atoms): 226 s on 32 vCPUs (AMD EPYC).", "PBEsol single point of a strained bulk crystal, in our DFT code (1 atoms): 98 s on 16 vCPUs (Intel Xeon).", "RPBE single point of a strained bulk crystal, in our DFT code (1 atoms): 96 s on 16 vCPUs (Intel Xeon).", "r²SCAN transmission in our DFT code (219 atoms): 1,741 s on 32 vCPUs (AMD EPYC 9755).", "PBEsol transmission in our DFT code (219 atoms): 60 s on one H100.", "LAK transmission in our DFT code (219 atoms): 133 s on one H100.", "r²SCAN transmission in our DFT code (220 atoms): 77 s on one H100."]}